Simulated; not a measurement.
{"formula": "ZnSiP2", "space_group": "I-42d", "property": "Seebeck coefficient against doping and temperature", "of": {"carriers": "holes"}, "method": {"name": "Boltzmann equation at a constant relaxation time, on HSE06's bands with spin–orbit coupling, as our own script fitted them to its levels and r²SCAN's", "program": "The DFT code and BoltzTraP2 26.3.1", "known_error": "In our only tests with gaps over 1 eV in r²SCAN, on three oxides and TiCoSb, whose gaps reach 2.2 eV, it fell short of all 14 measured coefficients, typically by a third."}, "notes": ["BoltzTraP2 interpolated the bands from 283 k-points that symmetry leaves distinct, and misses further points near the edges by about 1 meV.", "Each mass is that of one parabolic band with as many holes and the same conductivity or Seebeck coefficient.", "The values without an axis are for grains of all orientations side by side.", "While one sign of carrier conducts, the coefficient depends on how the relaxation time changes with energy, and not on its length. The second set of values has scattering in proportion to the density of states, which in doped crystals missed measurements by more, nearly always falling short, and sometimes had the wrong sign.", "Doping only moves the Fermi level in the static crystal's bands, which is crude at 10²¹ per cm³. Phonon drag and polarons are left out, and whether the crystal can be so doped or so heated isn't calculated.", "The remaining notes are on the crystal's structure and ground state.", "The gap in r²SCAN is typically 20 to 30% too narrow, by our tests."], "caution": "Some of these results are doubtful; see the notes after them.", "values": {"net_doping_per_cm3": [1e+18, 1e+19, 1e+20, 1e+21], "seebeck_coefficient_microvolt_per_K": {"300 K": [470, 288, 151, 54], "600 K": [625, 429, 247, 101], "900 K": [698, 500, 308, 140]}, "seebeck_coefficient_with_scattering_by_density_of_states_microvolt_per_K": {"300 K": [328, 153, 63, 26], "600 K": [485, 292, 137, 48], "900 K": [576, 380, 200, 71]}, "seebeck_coefficient_by_axis_microvolt_per_K": {"a": {"300 K": [478, 293, 150, 54], "600 K": [626, 430, 247, 101], "900 K": [698, 500, 308, 140]}, "c": {"300 K": [457, 280, 153, 54], "600 K": [623, 428, 247, 101], "900 K": [697, 500, 307, 139]}}, "conductivity_over_relaxation_time_1e18_per_ohm_m_s": {"300 K": [0.059, 0.58, 5.5, 50], "600 K": [0.054, 0.54, 5.3, 48], "900 K": [0.05, 0.5, 4.9, 44]}, "conductivity_over_relaxation_time_by_axis_1e18_per_ohm_m_s": {"a": {"300 K": [0.056, 0.55, 5.4, 48], "600 K": [0.052, 0.52, 5.1, 46], "900 K": [0.048, 0.48, 4.8, 43]}, "c": {"300 K": [0.066, 0.62, 5.7, 52], "600 K": [0.057, 0.57, 5.5, 50], "900 K": [0.052, 0.52, 5.2, 47]}}, "fermi_level_below_the_valence_band_top_eV": {"300 K": [-0.06, 0.01, 0.09, 0.27], "600 K": [-0.2, -0.08, 0.05, 0.25], "900 K": [-0.38, -0.2, -0.02, 0.23]}, "conductivity_mass_in_electron_masses": {"300 K": [0.48, 0.49, 0.51, 0.57], "600 K": [0.52, 0.53, 0.54, 0.59], "900 K": [0.57, 0.57, 0.57, 0.63]}, "seebeck_mass_in_electron_masses": {"300 K": [0.83, 0.93, 1.3, 1.8], "600 K": [1.4, 1.4, 1.5, 1.8], "900 K": [1.6, 1.6, 1.7, 1.8]}, "highest_power_factor_over_relaxation_time_1e10_W_per_m_K2_s": {"300 K": 16, "600 K": 50, "900 K": 87}, "doping_at_that_power_factor_per_cm3": {"300 K": 4e+20, "600 K": 7e+20, "900 K": 1e+21}, "seebeck_coefficient_at_that_power_factor_microvolt_per_K": {"300 K": 84, "600 K": 122, "900 K": 140}, "with_a_coefficient_of_at_least_100_microvolt_per_K": {"highest_power_factor_over_relaxation_time_1e10_W_per_m_K2_s": {"300 K": 16}, "doping_at_that_power_factor_per_cm3": {"300 K": 3e+20}, "seebeck_coefficient_at_that_power_factor_microvolt_per_K": {"300 K": 101}}, "gap_of_these_bands_eV": 1.98}, "structure": {"cell": {"a": 5.377, "c": 10.466}, "sites": [["Zn", "4a", 0, 0, 0], ["Si", "4b", 0, 0, 0.5], ["P", "8d", 0.2668, 0.25, 0.125]], "relaxed_in": "r²SCAN", "starting_structure": "a calculated one from the Open Quantum Materials Database"}, "ground_state": {"method": "r²SCAN", "program": "dft", "energy_above_hull_meV_per_atom": 0, "magnetic_order": "none"}, "notes_on_the_results": {"notes": ["The bands are r²SCAN's, corrected by a fit to HSE06's own levels at 56 k-points. Near the edges the fit misses a point that is left out of it by about 2 meV, on average.", "The bands have a gap of 1.98 eV, against a gap of 1.55 eV in r²SCAN with spin–orbit coupling.", "Within 0.3 eV of their top, the valence bands have maxima at Γ (one valley), at Γ (one valley, 0.11 eV lower) and at Γ (one valley, 0.16 eV lower).", "The highest power factor is sought among the dopings of 10¹⁷ to 10²¹ per cm³ that give the coefficient the carriers' own sign, and leave the Fermi level within 0.5 eV of the gap. At 900 K it is still rising at one of those limits. At 300 K its coefficient is under 100 μV/K in size, so the carriers' own conduction of heat would leave a poor thermoelectric."]}, "run_times": {"this_property": ["r²SCAN+SOC single point with band energies, 3 runs (8 atoms, 75 k-points): from 16 s (bands at 30 k-points) to 66 s (bands at 175 k-points) on 16 vCPUs (AMD EPYC), summing to 1.7 min.", "r²SCAN+SOC single point with band energies, 2 runs (8 atoms, 75 k-points): 19 s (bands at 3 k-points) and 26 s (bands at 8 k-points) on 4 vCPUs (AMD EPYC).", "Gaussian-process model of a hybrid's correction to the bands, 3 runs: 2 s each on 4 vCPUs (AMD EPYC), summing to 6 s.", "HSE06+SOC single point with band energies, 2 runs (8 atoms, 32 k-points, light settings): 4.1 min (bands at 28 k-points) and 5.0 min (bands at 20 k-points) on 16 vCPUs (AMD EPYC).", "BoltzTraP2, band interpolation and Boltzmann transport (8 atoms, 16 bands, 283 irreducible k-points): 14 s on 4 vCPUs (AMD EPYC).", "BoltzTraP2, band interpolation and search for valleys (8 atoms, 16 bands, 283 irreducible k-points): 14 s on 4 vCPUs (AMD EPYC).", "Together these used 3.0 vCPU-hours."]}}